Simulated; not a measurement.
{"formula": "NiIrZnGa", "space_group": "F-43m", "property": "magnetic ground state among collinear orders", "method": {"name": "r²SCAN", "program": "dft", "known_error": "On metals of V to Ni other than oxides and halides in our tests, it told rightly whether a magnet has a net moment or is an antiferromagnet in 82 of 96, made strong magnets' net moments 14% too large on average, and gave moments to 13 of 22 that have no magnetic order. Its competing phases and elements may have used any of our builds. Put on one zero, their energies agreed within 0.13 meV per atom in nine of ten, but about one magnetic run in fifty ended in another state."}, "notes": ["The moments are spins alone, and a site's is that within a sphere whose radius is about 0.4 of its atom's shortest bond.", "The values with spin–orbit coupling rest on a further run, with no atom moved and the spins started along c. All the others leave it out.", "The polarisation is averaged over about 0.1 eV.", "Moments that are too large can reverse the polarisation's sign, as they do in iron.", "In our tests r²SCAN made most magnetic metals' net moments too large, a few by over half. A weak moment can be several times too large, and even a large one may not be real."], "caution": "Some of these results are doubtful; see the notes after them.", "values": {"magnetic_order": "ferromagnetic", "kind_of_order_is_decided_in_this_method": false, "net_moment_μB_per_formula_unit": 0.13, "magnetisation_T": 0.029, "site_moments_μB": {"Ni": 0.11, "Ir": 0.03}, "spin_polarisation_at_fermi_level_percent": 6, "with_spin_orbit": {"sizes_of_spin_moments_μB": {"Ni": 0.22}, "net_spin_moment_μB_per_formula_unit": 0.25}, "without_it_on_the_same_k_points": {"sizes_of_spin_moments_μB": {"Ni": 0.25}, "net_spin_moment_μB_per_formula_unit": 0.29}, "list_of_orders": [{"order": "parallel spins (0.3 μB on Ni)", "energy_meV_per_magnetic_atom": 0}, {"order": "no moments", "energy_meV_per_magnetic_atom": 0.7}]}, "structure": {"cell": {"a": 5.903}, "sites": [["Ni", "4a", 0, 0, 0], ["Ir", "4b", 0.5, 0.5, 0.5], ["Zn", "4c", 0.25, 0.25, 0.25], ["Ga", "4d", 0.75, 0.75, 0.75]], "relaxed_in": "r²SCAN", "starting_structure": "a calculated one from the Alexandria database"}, "ground_state": {"method": "r²SCAN", "program": "dft", "energy_above_hull_meV_per_atom": 10}, "notes_on_the_results": {"notes": ["By their coarse meshes of k-points, the list's energies can be several meV off.", "The magnetic order is undecided, since the lowest states are too close to rank with confidence. The values are for one of them. DFT often gives a metal weak moments that the real one lacks, so this one's may not be real.", "This is the lowest state found from four collinear starts. The list's distances and energies, per Ni, are from rougher runs with fewer k-points, on the structure relaxed from parallel spins. With the two compared states relaxed and with the full k-points, the best other state lies 0.3 meV per Ni higher.", "Its states at the Fermi level have no value with spin–orbit coupling, since the ground state and the further runs with it and without it don't all have the same net moment, which may or may not be the coupling's doing."]}}